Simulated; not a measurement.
{"formula": "BaLaMgRuO6", "space_group": "I-4", "property": "band gap and magnetic moments under pressure", "method": {"name": "r²SCAN, from cells of slightly less and more volume with the shape and atoms relaxed, at 0 K", "program": "dft", "known_error": "In our tests of r²SCAN on nine mostly stiff crystals without moments, the gap's dE/d ln V was on average 1.0 eV from the measured one and its dE/dP 7 meV per GPa, though a soft crystal's error per GPa can be many times that, and those tests say nothing of a magnet's slopes."}, "notes": ["The remaining notes are on the crystal's structure and ground state.", "r²SCAN can choose the wrong magnetic order, or give one to a crystal that really has none."], "caution": "Some of these results are doubtful; see the notes after them.", "structure": {"cell": {"a": 5.605, "c": 8.063}, "sites": [["Ba", "2a", 0, 0, 0], ["La", "2b", 0, 0, 0.5], ["Mg", "2c", 0, 0.5, 0.25], ["Ru", "2d", 0, 0.5, 0.75], ["O", "4f", 0, 0.5, 0.5074], ["O", "8g", 0.2007, 0.215, 0.7346]], "relaxed_in": "r²SCAN", "starting_structure": "a calculated one from the Materials Project"}, "values": {"gap_slope_with_pressure_meV_per_GPa": -11.3, "gap_slope_with_log_volume_eV": 1.7, "least_direct_gap_slope_with_log_volume_eV": 1.52, "log_moment_slope_with_log_volume": 0.15, "hydrostatic_bulk_modulus_GPa": 151}, "ground_state": {"method": "r²SCAN", "program": "dft", "energy_above_hull_meV_per_atom": 14, "band_gap_eV": 1.19, "magnetic_order": "antiferromagnetic"}, "notes_on_the_results": {"notes": ["With 2% less and more volume (steps of 0.02 in ln V), and the shape and atoms relaxed, in the same magnetic order, the pressure changes by +3.15 and −2.88 GPa, which is a bulk modulus of 151 GPa. Each 1% of volume changes a by 0.34% and c by 0.31%.", "The r²SCAN gap changes by −35 meV when squeezed and by +33 meV when stretched, so dE/d ln V is 1.70 eV and dE/dP is −11.3 meV per GPa.", "The least direct gap changes by −31 meV when squeezed and by +30 meV when stretched, so its dE/d ln V is 1.52 eV and its dE/dP is −10.1 meV per GPa.", "The integral of the spin density's size, which is 0.30 μB per atom, changes by −0.31% when squeezed and by +0.30% when stretched, so d ln m/d ln V is 0.15.", "Its elastic constants didn't settle whether the structure is mechanically stable, and these results are for it with its symmetry kept.", "The remaining notes are on the crystal's structure and ground state.", "Without a U, the gap in r²SCAN of a compound with moments on an open d shell can be several times too narrow.", "The ground state leaves out spin–orbit coupling, which is strong on Ru, and can change or remove the moments, and with them the order and any gap."]}, "run_times": {"this_property": ["r²SCAN relaxation in a fixed cell, 7 runs (20 atoms, 150 k-points, spin-polarised): from 27 s (1 step) to 60 s (4 steps) on 16 vCPUs (AMD EPYC), summing to 5.0 min.", "r²SCAN single point with band energies, 3 runs (20 atoms, 150 k-points, bands at 55 k-points, spin-polarised): 37 to 41 s each on 16 vCPUs (AMD EPYC), summing to 1.9 min.", "Together these used 1.8 vCPU-hours."]}}